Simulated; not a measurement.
{"formula": "Y4N2S3", "space_group": "C2/m", "property": "relaxed structure and formation energy", "method": {"name": "r²SCAN", "program": "dft", "known_error": "On compounds other than oxides and halides in our tests, it missed measured formation enthalpies by 0.06 eV per atom and volumes by 1.6% on average. Its competing phases and elements may have used any of our builds. Put on one zero, their energies agreed within 0.13 meV per atom in nine of ten, but about one magnetic run in fifty ended in another state."}, "notes": ["A learned potential took the relaxation's first steps, and DFT finished it. No distortion of lower symmetry was looked for, except any that an order of spins or orbitals brings, so the crystal may be unstable against one.", "The hull is built from a list of measured and predicted phases of these elements, in the same method. Most of those were relaxed by a learned potential and then loosely by DFT, which in a few left the potential's cell as it was.", "In our tests the cohesive energies of 22 transition metals missed by 0.4 eV per atom on average, and a compound carries its elements' errors in proportion.", "A label such as Y1 counts that element's sites, in the structure's order.", "The formation energy is relative to hcp Y (ferromagnetic in r²SCAN, unlike the real metal; the moments lower that metal by about 40 meV per Y atom), N₂ molecules and orthorhombic S₈.", "The relaxed crystal is itself among the listed phases, one from the Materials Project.", "The gap in r²SCAN is typically 20 to 30% too narrow, by our tests."], "structure": {"cell": {"a": 12.925, "b": 3.832, "c": 9.854, "beta": 128.43}, "sites": [["Y", "4i", 0.2401, 0, 0.3518], ["Y", "4i", 0.437, 0, 0.1461], ["N", "4i", 0.3566, 0, 0.6388], ["S", "2a", 0, 0, 0], ["S", "4i", 0.1734, 0, 0.7833]], "relaxed_in": "r²SCAN", "before_relaxation": {"source": "a calculated one from the Materials Project", "space_group": "C2/m", "cell": {"a": 12.924, "b": 3.831, "c": 9.85, "beta": 128.38}, "sites": [["Y", "4i", 0.2397, 0, 0.3515], ["Y", "4i", 0.4365, 0, 0.1457], ["N", "4i", 0.357, 0, 0.6389], ["S", "2a", 0, 0, 0], ["S", "4i", 0.1744, 0, 0.7843]]}}, "values": {"formation_energy_eV_per_atom": -2.239, "energy_above_hull_meV_per_atom": 0, "cohesive_energy_eV_per_atom": 6.12, "band_gap_eV": 1.74, "gap_is_direct": false, "least_direct_gap_eV": 1.79, "density_g_per_cm3": 4.17, "volume_Å3_per_atom": 21.24, "magnetic_order": "none", "dimensions_of_bonding": 3, "is_polar": false, "nearest_neighbours_Å": {"Y–N": 2.14, "Y–S": 2.73}, "neighbours": {"Y1": "3 N (1 at 2.23 and 2 at 2.32 Å) and 3 S (1 at 2.88 and 2 at 2.92 Å)", "Y2": "1 N at 2.14 Å and 5 S (2 at 2.73, 2 at 2.80 and 1 at 3.04 Å) [YNS₅ octahedron, uneven bonds, angles 82 to 106°]", "N": "4 Y (1 at 2.14, 1 at 2.23 and 2 at 2.32 Å)", "S1": "6 Y (4 at 2.80 and 2 at 2.88 Å)", "S2": "5 Y (2 at 2.73, 2 at 2.92 and 1 at 3.04 Å)"}, "shortest_distances_of_other_pairs_Å": {"Y–Y": 3.37}, "lowest_mixture_of_other_formulas": [{"formula": "Y3NS3", "space_group": "Pnma", "share_of_atoms": 0.778, "formation_energy_eV_per_atom": -2.291, "structure_is_by_analogy": true}, {"formula": "YN", "space_group": "Fm-3m", "share_of_atoms": 0.222, "formation_energy_eV_per_atom": -1.959, "structure_is_from": "the Materials Project"}], "energy_above_that_mixture_meV_per_atom": -22}, "notes_on_the_results": {"notes": ["Through its 3 N and 3 S, Y1 shares edges with 9 Y, and corners with 4 Y (Y–N/S–Y 134 to 180°). Through its 1 N and 5 S, Y2 shares edges with 10 Y, and corners with 5 Y (Y–N/S–Y 134 to 180°).", "Learned potentials relaxed some other structures of this formula and put them higher, and DFT didn't calculate them, so one may still be lower. The nearest are in space groups Pnnm and C2/c, and are estimated to lie about 40 and 40 meV per atom higher.", "No moments survive from a start with parallel spins.", "The band gap is indirect, from the zone-boundary point k = (1, 0, −0.5) to the zone-boundary point k = (1, 0, 0). The least direct gap lies at the zone-boundary point k = (1, 0, −0.5). Here k is in the reciprocal axes of the conventional cell."]}, "run_times": {"relaxation_and_ground_state": ["r²SCAN single point, 2 runs (9 atoms): 6 s (48 k-points, spin-polarised) and 8 s (200 k-points) on 4 vCPUs (AMD EPYC).", "r²SCAN relaxation (9 atoms, 48 k-points, 5 steps): 7 s on 4 vCPUs (AMD EPYC).", "r²SCAN single point with band energies, 3 runs (9 atoms, 48 k-points): from 7 s (bands at 22 k-points) to 11 s (bands at 106 k-points) on 4 vCPUs (AMD EPYC), summing to 25 s.", "Together these used 3.1 vCPU-minutes."]}}